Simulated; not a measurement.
{"material": "amorphous AlN", "defect": "C in place of N", "method": "These results are calculated by density functional theory, in the hybrid HSE06 unless a key names another functional. The film is modelled by 6 periodic cells, with no surface, which were chosen from 12 for a low energy and a wide gap. First the learned potential PET-MAD-S 1.6 quenched them from the melt at about 100 K/ps, with springs to keep hot anions from pairing. r²SCAN then aged each by keeping whichever of over 100 local disturbances lowered it, and r²SCAN+rVV10 relaxed it to zero stress. Plain r²SCAN then relaxed its atoms once more. Each site is a random N atom of a cell. The film only relaxes about the defect, and isn't melted or annealed with it, so an impurity that was there during growth may be bonded otherwise. Our plane-wave PAW DFT code relaxed each charge at fixed volume and spin, first in r²SCAN (500 eV) from distorted starts and from the neighbouring charges' structures, and then in HSE06 (450 eV) from the best of those, at the k-point (¼, ¼, ¼), with Γ too for the band edges. Spin–orbit coupling and zero-point motion are left out. Charged cells have Kumagai and Oba's correction, and vertical levels that of Gake et al., both in our own code, with the film's dielectric constants from perturbation theory in r²SCAN, at Γ in one to three of its cells.", "known_error": "In our tests, mostly on vacancies, H and main-group guests in oxides and nitrides, a site's thermodynamic level in HSE06 moved by 0.05 eV in VASP at the same structures (root mean square), by 0.2 in a cell four times as large, and by 0.2 with 60% more starts, which moved a mean of six sites by 0.1. Most hardly moved, and a few by 1 eV or more. Those starts moved HSE06's vertical levels by 0.4 eV, and formation energies in both HSE06 and r²SCAN by 0.2, apart from two sites in Si₃N₄. Where we compared them, HSE06's gaps of such cells lay from about 1.5 eV under measured ones (SiO₂ and AlN) to about 1 over (Nb₂O₅), so whether a level near an edge is in a real film's gap isn't settled.", "check_against_measurements": "We found no measured level of an identified defect in an amorphous nitride. In HSE06, eleven vertical levels in amorphous oxides were 0.9 eV from measured absorption, photoemission and detrapping energies (root mean square), which misses our bar of 0.6, though an absorption also has the attraction that these leave out. The error in a change was 1.2 eV, against 2.1 for predicting none. HSE06's thermodynamic levels in two silicate glasses failed against redox potentials in melts: under 80% of pairs were in order, and changes were worse than predicting none. A melt compensates each charge and these cells don't, and the errors follow the defect's charge, by about 1 eV for each unit.", "definitions": "A level is the Fermi level at which two relaxed charges are equal in energy, whatever barrier lies between them. A vertical level keeps the atoms of its first charge, and has no attraction between electron and hole. Each method's edges are its own highest filled and lowest empty levels of the same cell with nothing added. They can be tail states, and they and the film's own traps can lie on the miscoordinated atoms that a fast quench leaves. U is the level at which a charge gains an electron less that at which it loses one. It is given only at sites where every carrier is on or beside the defect, so its mean needn't be the difference of the mean levels. A carrier counts as spread if under about half of it lies in a sphere of 15 atoms' volume. So small a cell can't hold a shallow, hydrogen-like state. A state with no unpaired electron is spin-restricted. Each method has its own state of each charge, which is the lowest that it found, except that one with a spread carrier has to be 0.7 eV lower to count, and one with a carrier trapped elsewhere 0.5 eV. Charges that weren't tried can be lower, as the film itself can trap further carriers. A bond is any contact within 0.45 Å of the covalent radii's sum that no third atom bridges at over 80°. Formation energies have the Fermi level at the method's own valence edge, and exchange atoms with graphite and N₂ molecules. They leave out what the glass itself gained, where undoing the defect shows a gain. An atom's spin or share is that in its Voronoi cell.", "charges_tried": ["+2", "+1", "0", "−1"], "site": "1 of 6", "place_angstrom": [2.93, 1.44, 4.68], "bonds_of_the_N_that_was_there_in_r2scan": "Al at 1.91, Al at 1.97, Al at 2.01, Al at 2.11 Å", "the_host_cells_atoms_by_number_of_bonds_in_r2scan": {"Al": {"3": 3, "4": 49, "5": 2}, "N": {"3": 2, "4": 51, "5": 1}}, "structure_before_relaxing_made_from_the_r2scan_host": {"lattice_angstrom": [[10.972, -0.127, -0.09], [-0.129, 10.337, -0.141], [-0.092, -0.14, 10.443]], "positions_angstrom": {"Al1": [5.47, 5.63, 4.34], "Al2": [7.01, 1.34, 4.86], "Al3": [6.74, 2.03, 1.72], "Al4": [10.19, 6.32, 4.29], "Al5": [3.84, 8.6, 9.27], "Al6": [10.75, 4.83, 9.37], "Al7": [0.8, 8.57, 9.4], "Al8": [9.38, 4.44, 1.67], "Al9": [1.65, 6.93, 5.14], "Al10": [2.84, 5.23, 2.66], "Al11": [7.05, 6.81, 0.55], "Al12": [7.99, 4.62, 7.83], "Al13": [0.64, 9.15, 3.95], "Al14": [5.4, 4.92, 1.94], "Al15": [9.89, 7.21, 7.39], "Al16": [7.62, 1.52, 7.86], "Al17": [5.3, 0.27, 7.46], "Al18": [8.82, 9.22, 3.79], "Al19": [3.38, 9.88, 4.87], "Al20": [5.1, 5.78, 8.97], "Al21": [0.51, 3.76, 3.93], "Al22": [2.85, 6.71, 0.05], "Al23": [0.71, 2.56, 0.64], "Al24": [5.67, 0.58, 10.02], "Al25": [2.01, 1.23, 3.03], "Al26": [10.78, 9.93, 0.9], "Al27": [3.81, 2.55, 0.87], "Al28": [4.61, 7.52, 6.63], "Al29": [10.83, 4.55, 6.49], "Al30": [7.0, 8.49, 8.48], "Al31": [8.34, 4.03, 4.35], "Al32": [1.98, 2.13, 6.27], "Al33": [9.34, 7.15, -0.18], "Al34": [4.79, 7.89, 2.25], "Al35": [5.08, 0.34, 2.57], "Al36": [6.36, 3.67, 9.68], "Al37": [7.57, 9.3, 1.2], "Al38": [2.52, 3.76, 8.76], "Al39": [2.58, 9.75, 1.14], "Al40": [0.64, 7.19, 1.79], "Al41": [4.37, 2.76, 3.86], "Al42": [7.81, 6.54, 2.83], "Al43": [3.14, 4.66, 5.68], "Al44": [10.6, 0.41, 8.47], "Al45": [9.1, 2.41, 10.29], "Al46": [0.74, 9.64, 6.51], "Al47": [8.67, 9.6, 6.28], "Al48": [2.26, 6.15, 7.94], "Al49": [7.73, 6.75, 5.73], "Al50": [2.4, 0.83, 9.16], "Al51": [5.85, 8.85, 4.79], "Al52": [9.99, 1.54, 5.62], "Al53": [9.47, 1.6, 2.7], "Al54": [5.18, 3.38, 6.76], "N55": [8.71, 6.1, 1.23], "N56": [3.77, 8.3, 0.71], "N57": [3.51, 0.99, 1.84], "N58": [4.13, 0.13, 9.01], "N59": [1.88, 8.89, 5.3], "N60": [8.19, 7.98, 7.05], "N61": [5.94, 7.04, 5.39], "N62": [6.19, 1.79, 6.59], "N63": [10.28, 0.98, 10.23], "N64": [6.8, 0.02, 8.61], "N65": [6.06, 4.54, 7.99], "N66": [1.33, 0.89, 7.56], "N67": [0.32, 3.02, 5.7], "N68": [9.24, 0.91, 7.22], "N69": [8.5, 4.9, 6.07], "N70": [7.76, 8.08, 10.09], "N71": [6.0, 5.39, 0.2], "N72": [1.4, 10.07, 10.19], "N73": [8.68, 7.36, 4.2], "N74": [1.93, 4.93, 4.28], "N75": [0.96, 4.72, 8.14], "N76": [0.52, 7.38, 3.55], "N77": [1.17, 9.91, 2.4], "N78": [2.24, 7.64, 8.94], "N79": [10.5, 3.85, 0.26], "N80": [7.4, 9.87, 4.85], "N81": [0.0, 6.48, 6.11], "N82": [4.41, 6.22, 2.89], "N83": [2.27, 2.5, 10.09], "N84": [6.92, 4.95, 3.31], "N85": [10.84, 8.04, 0.34], "N86": [8.68, 2.14, 4.41], "N87": [3.38, 5.31, 9.24], "N88": [8.44, 2.71, 1.56], "N89": [4.63, 9.35, 6.15], "N90": [3.94, 3.73, 2.26], "N91": [9.92, 4.64, 3.47], "N92": [5.26, 7.59, 8.43], "N93": [9.4, 5.9, 8.72], "N94": [4.79, 4.11, 5.09], "N95": [5.9, 1.79, 3.42], "N96": [3.23, 3.27, 7.09], "N97": [8.01, 3.02, 8.94], "N98": [3.1, 6.41, 6.32], "N99": [10.26, 9.9, 5.0], "N100": [9.12, 10.03, 2.12], "N101": [0.51, 2.34, 2.6], "N102": [4.54, 9.26, 3.49], "N103": [6.39, 0.22, 1.23], "N104": [1.79, 5.93, 1.28], "N105": [6.67, 7.82, 2.07], "N106": [5.6, 2.51, 0.18], "N107": [10.71, 8.84, 7.85], "C108": [2.93, 1.44, 4.68]}}, "gap_in_hse06_ev": 3.72, "gap_in_r2scan_ev": 2.96, "levels": [{"charges": "+2/+1", "above_valence_edge_in_hse06_ev": 0.74, "below_conduction_edge_in_hse06_ev": 2.99, "above_valence_edge_in_r2scan_ev": 0.0}, {"charges": "+1/0", "above_valence_edge_in_hse06_ev": 0.57, "below_conduction_edge_in_hse06_ev": 3.16, "above_valence_edge_in_r2scan_ev": -0.15}, {"charges": "0/−1", "above_valence_edge_in_hse06_ev": 1.09, "below_conduction_edge_in_hse06_ev": 2.64, "above_valence_edge_in_r2scan_ev": 0.58}, {"charges": "+2/0", "above_valence_edge_in_hse06_ev": 0.65, "below_conduction_edge_in_hse06_ev": 3.07, "above_valence_edge_in_r2scan_ev": -0.08}], "vertical_levels": [{"from_charge": "+2", "to_charge": "+1", "above_valence_edge_in_hse06_ev": 1.83, "below_conduction_edge_in_hse06_ev": 1.89}, {"from_charge": "+1", "to_charge": "+2", "above_valence_edge_in_hse06_ev": -0.37, "below_conduction_edge_in_hse06_ev": 4.1, "notes_on_hse06": ["Here it lies within the valence band."]}, {"from_charge": "0", "to_charge": "−1", "above_valence_edge_in_hse06_ev": 1.94, "below_conduction_edge_in_hse06_ev": 1.79}, {"from_charge": "−1", "to_charge": "0", "above_valence_edge_in_hse06_ev": 0.33, "below_conduction_edge_in_hse06_ev": 3.4}], "u_by_charge_in_hse06_ev": {"+1": -0.17, "0": 0.52}, "states_in_hse06": [{"charge": "+2", "unpaired_electrons": 1, "carriers": "on or beside the defect", "lowest_of_the_charges_tried_at_fermi_levels": "below 0.65 eV", "formation_energy_in_r2scan_ev": 4.3, "correction_included_in_hse06_ev": 0.7, "bonds_of_the_added_C": "N at 1.50, Al at 2.03, Al at 2.05, Al at 2.06 Å", "new_bonds_between_anions": ["N59–C108 at 1.51 Å"], "atoms_with_most_spin": [{"atom": "C108", "spin": 0.56}, {"atom": "N59", "spin": 0.18, "from_the_added_atom_angstrom": 1.5, "bonds": "C at 1.50, Al at 1.78, Al at 1.83, Al at 1.87 Å"}], "other_minima": [{"uncorrected_energy_over_this_in_hse06_ev": 0.73, "unpaired_electrons": 3, "carriers": "some away from the defect"}], "unpaired_electrons_tried_in_either_method": [1, 3], "starts": {"HSE06": 3, "r²SCAN": 19}, "largest_force_ev_per_angstrom": 0.018, "relaxed_positions_of_atoms_that_moved_over_0.15_angstrom": {"Al9": [1.6, 6.53, 5.08], "Al14": [5.43, 5.05, 1.86], "Al19": [3.59, 9.74, 4.8], "Al29": [10.67, 4.57, 6.55], "Al32": [1.76, 2.19, 6.46], "Al40": [0.83, 7.46, 1.88], "Al41": [4.88, 3.14, 3.65], "Al46": [0.61, 9.84, 6.61], "N59": [1.87, 9.77, 5.27], "N66": [1.15, 1.02, 7.76], "N76": [0.67, 7.43, 3.72], "N77": [1.16, 9.75, 2.36], "N90": [4.04, 3.82, 2.18], "C108": [2.27, 0.86, 5.02]}}, {"charge": "+1", "unpaired_electrons": 0, "carriers": "on or beside the defect", "formation_energy_in_r2scan_ev": 4.3, "correction_included_in_hse06_ev": 0.16, "bonds_of_the_added_C": "N at 1.76, Al at 1.93, Al at 1.98, Al at 1.99 Å", "new_bonds_between_anions": ["N59–C108 at 1.76 Å"], "other_minima": [{"uncorrected_energy_over_this_in_hse06_ev": -0.05, "unpaired_electrons": 2, "carriers": "some trapped elsewhere in the film"}], "unpaired_electrons_tried_in_either_method": [0, 2], "starts": {"HSE06": 3, "r²SCAN": 21}, "largest_force_ev_per_angstrom": 0.032, "relaxed_positions_of_atoms_that_moved_over_0.15_angstrom": {"Al9": [1.6, 6.58, 5.08], "Al19": [3.61, 9.84, 4.88], "Al25": [1.9, 1.09, 3.06], "Al32": [1.83, 2.13, 6.4], "Al40": [0.83, 7.51, 1.88], "Al41": [4.78, 3.08, 3.66], "Al46": [0.67, 9.82, 6.57], "N59": [1.91, 9.52, 5.29], "N66": [1.18, 1.01, 7.73], "N76": [0.64, 7.41, 3.7], "N77": [1.14, 9.7, 2.33], "N104": [1.81, 6.09, 1.33], "C108": [2.36, 0.86, 4.97]}}, {"charge": "0", "unpaired_electrons": 1, "carriers": "on or beside the defect", "lowest_of_the_charges_tried_at_fermi_levels": "above 0.65 eV and below 1.09 eV", "formation_energy_in_r2scan_ev": 4.14, "bonds_of_the_added_C": "Al at 2.01, Al at 2.02, Al at 2.05, Al at 2.27 Å", "atoms_with_most_spin": [{"atom": "C108", "spin": 0.67}], "unpaired_electrons_tried_in_either_method": [1], "starts": {"HSE06": 2, "r²SCAN": 14}, "largest_force_ev_per_angstrom": 0.038}, {"charge": "−1", "unpaired_electrons": 0, "lowest_of_the_charges_tried_at_fermi_levels": "above 1.09 eV", "formation_energy_in_r2scan_ev": 4.72, "correction_included_in_hse06_ev": 0.19, "bonds_of_the_added_C": "Al at 1.94, Al at 1.97, Al at 2.00, Al at 2.07 Å", "unpaired_electrons_tried_in_either_method": [0], "starts": {"HSE06": 1, "r²SCAN": 6}, "largest_force_ev_per_angstrom": 0.024}]}